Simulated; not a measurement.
{"formula": "KNaSc2Cl8", "space_group": "P2/m", "property": "relaxed structure and formation energy", "method": {"name": "r²SCAN+rVV10", "program": "dft", "known_error": "On compounds with a large volume per atom in our tests, it missed measured formation enthalpies by 0.06 eV per atom and volumes by 1.7% on average."}, "notes": ["A learned potential took the relaxation's first steps, and DFT finished it. No distortion of lower symmetry was looked for, except any that an order of spins or orbitals brings, so the crystal may be unstable against one.", "The hull is built from a list of measured and predicted phases of these elements, in the same method. Most of those were relaxed by a learned potential and then loosely by DFT, which in a few left the potential's cell as it was.", "In our tests the cohesive energies of 22 transition metals missed by 0.4 eV per atom on average, and a compound carries its elements' errors in proportion.", "A label such as Cl1 counts that element's sites, in the structure's order.", "Our list of phases has no other structure of this formula, so none was compared.", "The gap of a halide in r²SCAN+rVV10 is typically 25 to 35% too narrow, by our tests."], "structure": {"cell": {"a": 6.141, "b": 7.68, "c": 6.658, "beta": 92.22}, "sites": [["K", "1a", 0, 0, 0], ["Na", "1b", 0, 0.5, 0], ["Sc", "2l", 0.5, 0.2546, 0.5], ["Cl", "2m", 0.275, 0, 0.6258], ["Cl", "2n", 0.2681, 0.5, 0.6379], ["Cl", "4o", 0.281, 0.2667, 0.1902]], "relaxed_in": "r²SCAN+rVV10", "before_relaxation": {"source": "a calculated one from the Alexandria database", "space_group": "P2/m", "cell": {"a": 6.47, "b": 7.804, "c": 6.801, "beta": 94.02}, "sites": [["K", "1a", 0, 0, 0], ["Na", "1b", 0, 0.5, 0], ["Sc", "2l", 0.5, 0.2541, 0.5], ["Cl", "2m", 0.2977, 0, 0.6351], ["Cl", "2n", 0.2914, 0.5, 0.6426], ["Cl", "4o", 0.2676, 0.2663, 0.2026]]}}, "values": {"formation_energy_eV_per_atom": -2.376, "energy_above_hull_meV_per_atom": 61, "cohesive_energy_eV_per_atom": 4.12, "band_gap_eV": 3.59, "gap_is_direct": true, "least_direct_gap_eV": 3.59, "density_g_per_cm3": 2.31, "volume_Å3_per_atom": 26.15, "magnetic_order": "none", "dimensions_of_bonding": 3, "is_polar": false, "nearest_neighbours_Å": {"Sc–Cl": 2.42, "Na–Cl": 2.76, "K–Cl": 2.93}, "neighbours": {"K": "6 Cl (4 at 2.93 and 2 at 3.06 Å) [KCl₆ octahedron]", "Na": "6 Cl (4 at 2.76 and 2 at 2.97 Å) [NaCl₆ octahedron, angles 81 to 99°]", "Sc": "6 Cl (2 at 2.42 and 4 at 2.55 Å) [ScCl₆ octahedron, angles 80 to 98°]", "Cl1": "2 Sc at 2.55 Å (100° apart) and 1 K at 3.06 Å", "Cl2": "2 Sc at 2.55 Å (95° apart) and 1 Na at 2.97 Å", "Cl3": "1 Sc at 2.42 Å, 1 Na at 2.76 Å and 1 K at 2.93 Å"}, "shortest_distances_of_other_pairs_Å": {"Sc–Sc": 3.77, "K–Na": 3.84}, "lowest_mixture_of_other_formulas": [{"formula": "ScCl3", "space_group": "R-3", "share_of_atoms": 0.444, "formation_energy_eV_per_atom": -2.51, "structure_is_from": "the Materials Project"}, {"formula": "K2NaScCl6", "space_group": "P2_1/c", "share_of_atoms": 0.417, "formation_energy_eV_per_atom": -2.405, "structure_is_from": "OQMD"}, {"formula": "Na3ScCl6", "space_group": "P2_1/c", "share_of_atoms": 0.139, "formation_energy_eV_per_atom": -2.299, "structure_is_from": "the Materials Project"}], "energy_above_that_mixture_meV_per_atom": 61}, "notes_on_the_results": {"notes": ["The formation energy is relative to bcc K, bcc Na, hcp Sc (ferromagnetic in r²SCAN+rVV10, unlike the real metal; the moments lower it by about 40 meV per atom) and Cl₂ molecules.", "No moments survive from a start with parallel spins.", "The band gap is direct, at Γ."]}, "run_times": {"relaxation_and_ground_state": ["The learned potential PET-MAD, first guess at the structure, which DFT may not use (12 atoms): 11 s on 4 vCPUs (AMD EPYC).", "r²SCAN+rVV10 single point (12 atoms, 36 k-points, spin-polarised): 46 s on 4 vCPUs (Intel Xeon).", "r²SCAN+rVV10 single point (12 atoms, 126 k-points): 12 s on 16 vCPUs (AMD EPYC).", "r²SCAN+rVV10 relaxation (12 atoms, 36 k-points, 8 steps): 47 s on 16 vCPUs (AMD EPYC).", "r²SCAN+rVV10 single point with band energies (12 atoms, 36 k-points, bands at 88 k-points): 12 s on 16 vCPUs (AMD EPYC).", "r²SCAN+rVV10 single point with band energies (12 atoms, 36 k-points, bands at 16 k-points): 18 s on 4 vCPUs (Intel Xeon).", "Together these used 24 vCPU-minutes."]}}